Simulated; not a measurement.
{"material": "amorphous As₁₇Sb₁₃Se₄₄Te₂₆", "nominal_atomic_percent": {"As": 17.0, "Sb": 13.0, "Se": 44.0, "Te": 26.0}, "how_its_cells_were_made": "A learned potential (a NEP) cooled 6 melts of about 100 atoms (starting temperature 1200 K) at 0.7 K/ps, under 0.3 GPa, and another, PET-MAD, annealed them. VASP, in r²SCAN+rVV10 without spin, then relaxed each glass's atoms and volume at 0 K. The melts were cooled under a load, which was chosen to bring six trial glasses near their measured densities. So fast a quench leaves more disorder than a real glass has, and the composition may really crystallise or unmix.", "cell": "Number 1 of 6. One cell's values scatter about the glass's.", "atoms_in_the_cell": {"As": 17, "Sb": 13, "Se": 44, "Te": 26}, "structure": {"method": "A learned potential's quench, last relaxed in r²SCAN+rVV10 by our DFT code.", "cubic_cell_side_angstrom": 14.616, "positions_angstrom": {"As": [[7.11, 11.42, 12.68], [1.38, 12.08, 10.07], [7.21, 2.36, 4.28], [12.01, 3.56, 3.68], [2.91, 11.9, 13.35], [1.13, 3.36, 7.11], [13.26, 10.08, 7.41], [2.54, 8.16, 13.04], [6.73, 10.08, 9.26], [11.89, 0.9, 0.64], [5.35, 2.3, 6.7], [5.58, 14.55, 9.3], [11.0, 1.13, 12.89], [5.79, 2.8, 12.57], [14.59, 1.59, 12.58], [5.07, 13.93, 5.11], [8.19, 14.09, 14.38]], "Sb": [[12.67, 6.8, 6.15], [0.09, 11.27, 0.84], [8.78, 5.4, 5.29], [7.96, 11.55, 2.84], [4.02, 8.79, 3.96], [2.9, 4.09, 14.18], [1.16, 7.75, 2.33], [12.53, 3.76, 9.39], [11.54, 10.77, 3.94], [6.08, 7.6, 12.21], [7.61, 8.81, 5.79], [4.95, 5.1, 2.9], [8.68, 1.53, 10.36]], "Se": [[0.86, 6.67, 13.62], [13.32, 12.91, 2.41], [3.23, 13.1, 11.24], [3.63, 1.24, 5.33], [8.09, 11.69, 10.45], [3.95, 4.15, 11.77], [1.24, 10.2, 12.72], [7.55, 7.87, 10.07], [12.7, 11.47, 13.78], [3.07, 9.37, 1.56], [4.88, 2.31, 0.06], [8.41, 1.77, 14.14], [6.13, 7.41, 3.16], [11.28, 9.3, 6.15], [13.19, 3.48, 12.3], [5.2, 10.15, 11.96], [7.52, 4.07, 2.62], [13.06, 14.44, 12.2], [4.82, 4.57, 6.13], [12.99, 8.85, 1.81], [7.99, 0.35, 3.21], [5.34, 8.18, 6.96], [14.0, 2.15, 0.39], [13.66, 7.92, 8.38], [10.69, 2.69, 1.77], [10.04, 13.51, 12.86], [9.46, 9.47, 2.79], [8.6, 10.2, 7.74], [3.51, 12.7, 3.73], [7.86, 8.51, 13.95], [6.1, 10.87, 1.12], [6.32, 10.8, 4.74], [4.42, 5.97, 0.48], [6.2, 13.65, 12.96], [10.88, 5.72, 3.63], [7.89, 4.0, 9.95], [2.66, 6.51, 4.19], [9.05, 2.9, 5.75], [13.43, 4.07, 6.76], [2.19, 5.28, 8.07], [7.69, 0.42, 8.24], [4.33, 1.97, 8.88], [10.14, 12.56, 5.36], [1.29, 13.36, 14.34]], "Te": [[7.81, 4.82, 12.44], [14.44, 12.35, 4.67], [1.56, 3.55, 3.28], [0.98, 5.27, 10.38], [13.68, 14.25, 8.03], [11.76, 9.12, 14.25], [2.89, 7.73, 10.31], [0.47, 1.05, 2.61], [10.41, 5.95, 7.63], [12.22, 11.52, 9.41], [0.39, 9.32, 4.58], [4.86, 13.06, 1.55], [2.32, 10.01, 8.75], [11.03, 5.91, 14.58], [0.46, 2.44, 9.52], [4.87, 12.69, 7.54], [12.86, 7.99, 11.65], [10.42, 0.08, 3.96], [11.03, 1.42, 8.79], [6.17, 6.0, 8.03], [13.74, 0.57, 5.36], [8.35, 6.39, 0.63], [13.94, 5.04, 2.59], [1.78, 13.34, 7.78], [10.76, 9.64, 10.8], [10.66, 6.04, 11.85]]}}, "density": {"method": "The volume that VASP's r²SCAN+rVV10 gave after the learned potential's quench.", "known_error": "It was about 4% under the measured density in 32 chalcogenide glasses and films.", "g_per_cm3": 5.13}, "thermal_conductivity": {"method": "Calculated by the harmonic theory of Allen and Feldman, in r²SCAN+rVV10 without spin, by our plane-wave PAW DFT code. That relaxed the cell's atoms again at its volume, to 0.003 eV/Å, and found its force constants by perturbation theory, at 300 eV and Γ. They were interpolated to 4×4×4 wavevectors, with the long-ranged forces of the Born charges. A mode's diffusivity sums its couplings to the others by the heat flux, and we gave that sum's delta function a Gaussian's standard deviation of 0.32 meV, which is four spacings of the lower half of the modes. The modes have Bose–Einstein statistics, and the structure is frozen at every temperature. Anharmonicity, the long free paths of sound waves, any electrons' heat and a film's interfaces are left out.", "known_error": "It usually reads low, and it failed its check on changes. For about 35 chalcogenide glasses and films at room temperature, it gave a median of about 0.75 of the measured value, and 0.6 to 1.15 for eight in ten. Most bulk selenides read about 0.7, as did Ge₂Sb₂Te₅, the best-measured film, while one laboratory's films and two Te-rich glasses mostly read high. It followed the changes among bulk Ge–Ga–Se glasses, but among like tellurides it did worse than assuming none. Other temperatures are unchecked, and many such glasses soften or crystallise below 600 K.", "cautions": ["Some of these results are doubtful; see the notes after them."], "at_300_k_w_per_m_k": 0.15, "along_x_y_and_z_at_300_k_w_per_m_k": [0.144, 0.155, 0.152], "by_temperature_w_per_m_k": {"100 K": 0.139, "150 K": 0.146, "200 K": 0.148, "250 K": 0.15, "300 K": 0.15, "400 K": 0.151, "500 K": 0.151, "600 K": 0.152}, "notes_on_the_results": {"cautions": ["In this cell, some interpolated modes away from Γ are imaginary, and are left out."]}}, "run_times": ["r²SCAN+rVV10 relaxation, perturbation theory with a field and Allen–Feldman sums in our DFT code (100 atoms): 913 s on 16 vCPUs (AMD EPYC)."]}